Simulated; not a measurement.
{"property": "adsorption energy", "adsorbate": "HF", "adsorbate_name": "hydrogen fluoride", "adsorbate_formula": "HF", "surface": "bare hexagonal La₂O₃(0001)", "series": ["Adsorption of the hydrides of C, N, O and F on bare hexagonal La₂O₃(0001), changing the element", "Adsorption of the hydrogen halides on bare hexagonal La₂O₃(0001), changing the halogen", "Adsorption of fluorinating gases on bare hexagonal La₂O₃(0001), changing the gas", "Adsorption of HF on bare oxides, changing the oxide", "Adsorption of HF on hexagonal La₂O₃(0001), changing how the surface is ended"], "definition": "The energy of the slab with one adsorbate, less those of the relaxed clean slab and the free adsorbate, so that a negative one means binding. It has no zero-point, thermal or spin–orbit term.", "method": "Plane-wave PAW DFT, with a dipole correction and Gaussian smearing of 0.01 eV, extrapolated to none. r²SCAN+rVV10 relaxed the slabs at a cutoff of 570 eV with the Γ point. rev-vdW-DF2, RPBE-D3, HSE06-D3 and ωB97M-V are self-consistent single points on those structures, at 510 eV (570 for ωB97M-V). D3 is the dftd3 library's, with zero damping for RPBE and Becke–Johnson damping for HSE06. The free adsorbate is in a box, at Γ. The DFT code's cutoffs are the middle of a smooth edge, and its single points have its search for lower electronic states. The slab's runs have no spin, and that with the adsorbate was tested for a magnetic state.", "slab": "The slab was cut from the bulk crystal, with 2 layers of five planes, of which the lowest is held. Its back is bare and relaxed. Its cell has 54 O and 36 La, and one adsorbate on one side, which is 0.83 per nm².", "search": "The learned potential PET-MAD with D3 proposed poses from 80 starts and 24 further moves, and a second search proposed other sites for a product. DFT took a few steps in 14 trials, and went on to relax 11. The search was for the whole molecule, and didn't look for its reactions, whose products may lie much lower. Starts were put in contact, so a barrier may lie between the gas and a structure here.", "known_errors": "Against 25 measured energies of small molecules on bare MgO, TiO₂ and ZnO, r²SCAN+rVV10 passed our check. It missed them by 0.12 eV on average (20% of their mean), always binding too strongly, and changes between like cases by 0.08 eV (23%). The other methods' errors in the energies were 9% in rev-vdW-DF2, 17% in RPBE-D3, 24% in HSE06-D3 and 19% in ωB97M-V. None of those adsorbates split or took the slab's atoms, so this case counts as unchecked. In 76 adsorptions of molecules on silicon and, less often, its oxide and nitride, mostly weak ones, the mean differences from our values corrected to CCSD(T) were 8% (0.05 eV) for r²SCAN+rVV10, 10% for rev-vdW-DF2, 12% for ωB97M-V, 15% for RPBE-D3 and 17% for HSE06-D3. In 70 random cases, two searches that were at least as thorough as this one differed by over 0.05 eV in five (by up to 1.2 eV, or about 50%), and in a sixth only one of them found a minimum with the molecule whole. So a lower structure is missed in a few per cent or more. In 25 cases, 1.3 to 2 times the area moved the energy by 0.02 eV on average (1%), and 0.19 at most. In 27 cases on nine crystalline faces, a slab half as thick again moved it by 0.01 eV on average (1%) and 0.08 at most, but on rutile TiO₂(110) the thickness moved it by up to 0.3 eV (12%).", "outcome": "No start stayed whole when DFT relaxed it, even one that began with no bond to the surface, so there is no value for the whole adsorbate. The rest is for the lowest product of those starts or of the same at other sites, which needn't be the lowest that there is.", "energy_of_that_product_eV": {"r²SCAN+rVV10": -1.63, "rev-vdW-DF2": -1.4, "RPBE-D3": -1.24, "HSE06-D3": -1.55, "ωB97M-V": -1.61}, "agreement": "The 5 functionals agree on the sign. They span 0.39 eV, or 24% of r²SCAN+rVV10's value.", "in_r²SCAN+rVV10": {"geometry": {"about": "A bond here is a distance within 0.4 Å of the sum of two covalent radii, or 0.3 Å with H.", "binding": "It is split into F (bonded to the surface's La) and H (bonded to the surface's O). Within the adsorbate 1 F–H bond opened. Within the slab 1 La–O bond formed.", "bonds_to_the_surface": {"adsorbate F to surface La (which had bonds to 6 O)": {"ang": [2.48, 2.54, 2.92], "bond_index_ICOBI": [0.34, 0.29, 0.12]}, "adsorbate H to surface O (which had bonds to 3 La)": {"ang": [0.96], "bond_index_ICOBI": [0.8]}}, "height_of_its_lowest_F_over_the_outermost_O_ang": 0.89, "largest_move_in_the_slab_but_for_H_ang": {"O": 0.85}, "shortest_distance_to_its_periodic_images_ang": 9.85}, "rVV10's_term_within_the_whole_eV": -0.08, "bader_charges_e": {"net_on_the_adsorbate's_atoms": -0.26, "at_its_closest_bonds_before_and_after": {"adsorbate H": [0.72, 0.57], "surface O (which had bonds to 3 La)": [-1.38, -1.32], "adsorbate F": [-0.72, -0.83], "surface La (which had bonds to 6 O)": [2.09, 2.13]}}, "dipole_of_the_free_adsorbate_debye": 1.79, "shift_of_the_vacuum_level_on_adsorption_eV": -0.05, "other_relaxed_structures": [{"binding": "It is split into F (bonded to the surface's La) and H (bonded to the surface's O). Within the adsorbate 1 F–H bond opened. Within the slab 1 La–O bond opened.", "energy_from_the_same_zero_eV": -1.61}], "structure": {"about": "In Å, from the slab's nearest atom, with z along the outward normal.", "cell_ang": [[11.786, 0.0, 0.0], [-5.893, 10.207, 0.0], [0.0, 0.0, 27.0]], "adsorbate": ["F -2.40 0.95 0.40", "H -0.42 0.18 0.85"], "nearest_atoms_of_the_slab": ["O 0.00 0.00 0.00", "La -2.18 -1.04 -1.06", "La -4.02 2.37 -0.95", "O -4.25 0.03 -1.33", "O -2.14 3.62 -0.43", "La -0.27 2.39 -0.99", "O -1.88 1.31 -2.53", "La 1.82 -1.10 -1.13", "O -0.29 -1.98 -2.46", "O -2.18 -3.29 -0.40"]}}, "orbital_levels_from_the_vacuum_eV": {"about": "A thin slab's edges differ from a thick crystal's, and may be those of either face. An empty level within 1.2 eV of the vacuum is left out.", "r²SCAN+rVV10": {"clean_slab_over_the_whole_zone": {"highest_filled": -5.74, "lowest_empty": -1.34}, "free_adsorbate": {"highest_filled": -10.07}, "clean_slab_on_the_mesh": {"highest_filled": -5.81, "lowest_empty": -1.34}, "with_the_adsorbate_on_the_mesh": {"highest_filled": -5.61, "lowest_empty": -1.33, "shares_of_those_on_the_adsorbate": [0.0, 0.0]}}, "HSE06": {"clean_slab_over_the_whole_zone": {"highest_filled": -6.36}, "free_adsorbate": {"highest_filled": -11.42}, "clean_slab_on_the_mesh": {"highest_filled": -6.44}, "with_the_adsorbate_on_the_mesh": {"highest_filled": -6.24, "shares_of_those_on_the_adsorbate": [0.0]}}}, "runs_below": "They are those on the slab with its adsorbate, and any that ran out of memory. The references' had like inputs, and are left out with their warnings. The first steps were stopped after six on purpose, which the DFT code can call a failure.", "run_times": ["search for poses with the learned potential PET-MAD-S 1.6.0 and D3 (92 atoms): 522 s on 16 vCPUs (AMD EPYC).", "r²SCAN+rVV10 first steps from several poses in the DFT code, 4 runs (92 atoms): 167 to 524 s each on 8 vCPUs (AMD EPYC, Intel Xeon).", "r²SCAN+rVV10 relaxation, 10 runs (92 atoms): 91 to 262 s each on 8 vCPUs (AMD EPYC, Intel Xeon).", "relaxations with a learned potential, and not DFT (92 atoms): 30 s on one shared H100.", "r²SCAN+rVV10 single point, 2 runs (92 atoms): 153 to 360 s each on 8 vCPUs (AMD EPYC, Intel Xeon).", "rev-vdW-DF2 and RPBE single points (92 atoms): 80 s on 8 vCPUs (AMD EPYC).", "HSE06 single point (92 atoms): 12 s on one H200.", "ωB97M-V single point (92 atoms): 21 s on one H200."]}